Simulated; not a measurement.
{"formula": "RbCrSnSe4", "space_group": "Pm", "property": "band gap", "method": {"name": "HSE06, without phonons or spin–orbit coupling, but for the values that name the coupling", "program": "dft", "known_error": "In our tests on 44 magnetic insulators of 3d metals, HSE06 missed the measured gap, mostly an edge of absorption, by 0.7 eV on average, and was usually too wide."}, "notes": ["Whether the gap is direct is judged in the zone of the magnetic cell, which is twice as large as the crystal's primitive cell and folds its bands.", "HSE06 can open a false gap in a magnetic chalcogenide, pnictide or intermetallic compound of V, Cr, Fe, Co or Ni that is really a metal, or make a real gap far too wide: in one of our tests three times the measured one.", "That is with the moments along c, and is only an estimate, since a magnet's band edges may be other states in the two methods.", "The remaining notes are on the crystal's structure and ground state.", "r²SCAN+rVV10 can choose the wrong magnetic order, or give one to a crystal that really has none."], "structure": {"cell": {"a": 6.489, "b": 3.83, "c": 8.451, "beta": 105.84}, "sites": [["Rb", "1a", 0, 0, 0], ["Cr", "1a", 0.1382, 0, 0.506], ["Sn", "1b", 0.6401, 0.5, 0.5052], ["Se", "1a", 0.5225, 0, 0.6903], ["Se", "1a", 0.7537, 0, 0.3193], ["Se", "1b", 0.0511, 0.5, 0.6801], ["Se", "1b", 0.2291, 0.5, 0.3329]], "relaxed_in": "r²SCAN+rVV10", "starting_structure": "a calculated one, made by putting other elements into a structure from the Materials Project or the Crystallography Open Database and relaxing it with the learned potential PET-OMat"}, "values": {"band_gap_eV": 1.12, "gap_type": "indirect", "least_direct_gap_eV": 1.54, "band_gap_with_spin_orbit_eV": 1.05}, "ground_state": {"method": "r²SCAN+rVV10", "program": "dft", "energy_above_hull_meV_per_atom": 0, "band_gap_eV": 0.78, "band_gap_with_spin_orbit_eV": 0.72, "magnetic_order": "antiferromagnetic"}, "notes_on_the_results": {"notes": ["The gap with spin–orbit coupling is HSE06's, less the 0.07 eV that the coupling takes from the gap in r²SCAN+rVV10 on this structure."]}, "run_times": {"this_property": ["HSE06 single point with band energies (14 atoms, 18 k-points, bands at 7 k-points, spin-polarised): 37 s on 16 vCPUs (AMD EPYC).", "PBEsol+U single point (14 atoms, 8 k-points, spin-polarised): 8 s on 4 vCPUs (AMD EPYC).", "HSE06 single point (14 atoms, 18 k-points, spin-polarised): 73 s on 16 vCPUs (Intel Xeon).", "Together these used 30 vCPU-minutes."]}}